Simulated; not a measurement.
{"step": "CHC(C)O* → CCO* + CH*", "face": "Rh(211)", "about": "Part of a network of reactions for the thermal atomic layer deposition of Rh on itself. The slab was cut from the crystal at rev-vdW-DF2's lattice (a = 3.811 Å), and is 8.4 Å thick, with its lowest 50% of atoms held. It has (111) terraces three atoms wide, between (100) steps. In rev-vdW-DF2's tests of this slab with Cl, CO and an adatom, a finer k-mesh than the energies' moved an energy of adsorption by up to 0.02 eV (1.3%), a wider cell (where the site was the same) by 0.006 eV (0.4%), and more held layers by 0.03 eV (1.7%), where the percentages are of those energies' mean size. The clean slab has no moment in rev-vdW-DF2, but r²SCAN+rVV10 has a magnetic state that is 2 meV an atom lower, which isn't used.", "method": "Plane-wave PAW DFT in our DFT code. rev-vdW-DF2 made the structures and vibrations, from starts that learned potentials proposed, and r²SCAN+rVV10, optB88-vdW and RPBE are single points on those structures. optB88-vdW is close kin to rev-vdW-DF2, so their agreement shows little, and RPBE has no dispersion, so it binds large fragments too weakly. A star marks what is adsorbed. Each fragment is alone in its cell on a clean face, where a film that grows is crowded and rough. Energies are electronic, with no zero-point energy unless they say so. The slab is Rh72, with its lowest 36 atoms held, in a cell of 1.07 nm² by 25 Å, with a dipole correction. Its k-mesh is 2×2 shifted for structures and 3×3 for energies, which are extrapolated from a Gaussian smearing of 0.2 eV. Each energy had a search for lower electronic states. rev-vdW-DF2's also tested for a magnet, and the other methods have spin only where it found one. Wavenumbers are with the slab held still, so by the reduced mass the stretch of a bond to one of its atoms is too low, by up to about half where that atom is much the lighter. Reactants and products are each at their lowest found, and apart, from runs that aren't among those timed here. Atoms count as bonded within 1.22 times the sum of their covalent radii plus 0.1 Å, and hollows of different stacking aren't told apart.", "search": "The learned potential PET-MAD began 18 scans and 40 guesses with the bonds half made, and refined the lowest, which it also tried at 24 other places. Another learned potential climbed from 32 copies of the lowest tops. DFT tried 3 of the lowest paths, and a lower one may exist. Moves between sites and conformers are taken to be faster than the step. One calculator jumped between all these structures, which is the likely cause of any warning on its trajectory's energy.", "known_errors": ["Against 15 barriers of small molecules on Ru, Rh, Ir and NiAl, derived from measurements (three are those of functionals that match molecular beams, one of them RPBE), the mean absolute error was 0.41 eV (46% of the mean size) in rev-vdW-DF2, 0.50 (55%) in r²SCAN+rVV10, 0.35 (39%) in optB88-vdW and 0.16 (18%) in RPBE. On average rev-vdW-DF2 put the 7 from the gas 0.56 eV (77%) too low, the 5 splittings on the surface 0.29 eV (31%) too low and the 3 recombinations 0.28 eV (22%) too high. In rev-vdW-DF2, 29 differences between them of over 0.2 eV (0.87 on average) were 58% off, and 86% had the right sign. So rev-vdW-DF2 missed our pass mark (0.2 eV and 25%, with differences under 50% off and 85% right in sign). RPBE met it. Trends between faces are barely tested. No measured case had a halogen, a precursor or a large ligand, or was on Mo or a silicide.", "A random 162 steps were searched again on PET-MAD alone, about three times as hard and from another seed. In rev-vdW-DF2 its top was over 0.1 eV lower (about 14% of a typical barrier) in 24, and that much higher in 11. Only 10 of the lower ones were converged saddles that lead to the products, and those were at most 0.5 eV lower.", "As a test of the program alone, VASP made r²SCAN+rVV10 single points on the same structures for 1099 steps of smaller fragments without spin. Its barriers differed from our DFT code's by a mean 0.004 eV (0.6% of their mean size), and by at most 0.03."], "outcome": "The top is a saddle that was converged on DFT's forces, with a negative curvature along its mode. DFT relaxations from its two sides gave the structures before and after it. Those could stop at 0.05 eV/Å, so either may be a shelf and no true minimum.", "top_above_the_reactants_eV": {"rev-vdW-DF2": 0.91, "r²SCAN+rVV10": 0.96, "optB88-vdW": 1.03, "RPBE": 1.11, "range": "0.20 eV, 20% of their mean size (0.12 eV without RPBE)"}, "reaction_energy_eV": {"rev-vdW-DF2": -0.44, "r²SCAN+rVV10": -0.55, "optB88-vdW": -0.31, "RPBE": -0.28, "range": "0.27 eV, 68% of their mean size (0.24 eV without RPBE)", "signs": "agree"}, "rates": {"about": "By transition-state theory, at kT/h over the highest in free energy of the top and the two sides, with no tunnelling, diffusion or count of equivalent paths. Where two fragments meet, a constant is per site, and is to be multiplied by both coverages. The adsorbate's atoms vibrate harmonically on a rigid slab, with imaginary modes and those under 50 cm⁻¹ raised to that, which understates the entropy of what is loosely bound.", "°C": [200, 300, 400], "forward": {"rev-vdW-DF2_zero_point_change_to_the_top_eV": -0.1, "rev-vdW-DF2_prefactor_over_the_top_at_300_°C_per_s": "1.2e+13", "log10_rate_constant_per_s": {"rev-vdW-DF2": [4.3, 5.9, 7.1], "r²SCAN+rVV10": [3.8, 5.5, 6.7], "optB88-vdW": [3.0, 4.9, 6.2], "RPBE": [2.3, 4.2, 5.6], "range": [2.0, 1.7, 1.5], "range_without_RPBE": [1.3, 1.0, 0.9]}}, "backward": {"rev-vdW-DF2_zero_point_change_to_the_top_eV": 0.0, "rev-vdW-DF2_prefactor_over_the_top_at_300_°C_per_s": "5.0e+12", "log10_rate_constant_per_s": {"rev-vdW-DF2": [-1.8, 0.7, 2.5], "r²SCAN+rVV10": [-3.5, -0.7, 1.3], "optB88-vdW": [-1.7, 0.8, 2.6], "RPBE": [-2.1, 0.5, 2.3], "range": [1.8, 1.5, 1.3], "range_without_RPBE": [1.8, 1.5, 1.3]}}}, "in_rev-vdW-DF2": {"apart": {"CHC(C)O*": "C to 3 Rh; C to 2 Rh", "CH*": "C to 4 Rh", "CCO*": "C to 3 Rh; C to 2 Rh"}, "along_the_path": {"before": {"eV_against_the_top_on_the_structures_mesh": -0.35, "parting_C2–C3_Å": 1.51, "bonded": "C to 4 Rh; C to 3 Rh"}, "top": {"eV_against_the_top_on_the_structures_mesh": 0.0, "parting_C2–C3_Å": 1.88, "bonded": "C to 4 Rh; C to 3 Rh"}, "after": {"eV_against_the_top_on_the_structures_mesh": -0.31, "parting_C2–C3_Å": 2.39, "bonded": "C to 4 Rh; C to 2 Rh; C to 3 Rh"}}, "at_the_top": {"bonds_to_the_slab_Å": {"C1–Rh(s)": [2.04, 2.1, 2.13, 2.17], "C3–Rh(s)": [2.0, 2.01, 2.05]}, "own_bonds_Å": {"C1–C2": 1.45, "C2–C3": 1.88, "C3–H4": 1.11, "C2–O5": 1.19}, "bader_charge_e": -0.72, "bader_charges_e": {"C1": -0.35, "C2": 0.98, "C3": -0.4, "H4": 0.11, "O5": -1.07}, "work_function_eV": {"clean": 5.15, "with_it": 5.33}, "d_band_centre_of_the_bonded_atoms_when_clean_eV": -1.78, "largest_move_of_a_slab_atom_Å": 0.17, "wavenumbers_cm-1": "406i 87 168 267 342 362 403 481 507 571 703 836 949 1766 2907", "structure_Å": "C1 0.00 0.00 0.18; C2 0.68 0.84 1.15; C3 0.05 2.43 0.39; H4 -0.47 2.68 1.34; O5 1.16 0.79 2.24; Rh(s) -0.69 1.46 -1.26; Rh(s) 1.42 -0.25 -1.35; Rh(s) -2.10 -0.33 0.05; Rh(s) -0.01 -2.03 0.02; Rh(s) -0.34 4.10 -0.66; Rh(s) 1.81 2.34 -0.57"}}, "run_times": ["a search for a fragment's poses with the learned potential PET-MAD (77 atoms): 440 s on 16 vCPUs (AMD EPYC).", "a search for a step's saddles with the learned potential PET-MAD (77 atoms): 986 s on 16 vCPUs (Intel Xeon).", "rev-vdW-DF2 search for a saddle and its ends in our DFT code, with the learned potential PET-MAD choosing the steps (77 atoms): 709 s on 16 vCPUs (AMD EPYC).", "rev-vdW-DF2 relaxation of a slab in our DFT code (72 atoms): 34 s on 16 vCPUs (AMD EPYC).", "rev-vdW-DF2 single point on a slab in our DFT code, with a search for lower electronic states, 3 runs (72 to 77 atoms): 25 to 1,025 s each on 16 vCPUs (AMD EPYC, Intel Xeon).", "r²SCAN+rVV10 single point on a slab in our DFT code, with a search for lower electronic states, 2 runs (72 to 77 atoms): 122 to 207 s each on 16 vCPUs (AMD EPYC).", "optB88-vdW single point on a slab in our DFT code, with a search for lower electronic states, 2 runs (72 to 77 atoms): 38 to 54 s each on 16 vCPUs (AMD EPYC).", "RPBE single point on a slab in our DFT code, with a search for lower electronic states, 2 runs (72 to 77 atoms): 29 to 56 s each on 16 vCPUs (AMD EPYC).", "searches for saddles and their ends with a learned potential, and not DFT (77 atoms): 28 s on one shared H100.", "rev-vdW-DF2 force constants of an adsorbate by finite differences in our DFT code (77 atoms): 1,413 s on 16 vCPUs (Intel Xeon)."]}